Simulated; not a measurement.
{"formula": "H5As3O10", "space_group": "P-1", "property": "electric field gradients and quadrupole couplings", "method": {"name": "r²SCAN+rVV10", "program": "dft", "known_error": "In our tests on 74 crystals, 83 quadrupole couplings of various elements lay typically 10% from the measured ones, and within 25% four times in five, though small ones can be far off."}, "notes": ["The gradients are for atoms at rest. Vzz is the tensor's principal value of largest size. A coupling is the size of eQVzz/h, for the isotope's tabulated quadrupole moment Q (Stone, IAEA, INDC(NDS)-0833, 2021). A site's number counts its element's sites in the structure's order.", "Our tests had no ²H. Where water or a CH₃, NH₃ or NH₄ group turns, a measured coupling is an average, and can be far smaller.", "The remaining notes are on the crystal's structure and ground state.", "The gap in r²SCAN+rVV10 is typically 20 to 30% too narrow, by our tests."], "caution": "Some of these results are doubtful; see the notes after them.", "values": {"sites": {"H1": {"Vzz_1e21_V_per_m2": 0.54, "asymmetry": 0.82, "isotope": "2H", "quadrupole_coupling_size_MHz": 0.038, "highest_NQR_line_MHz": 0.036}, "H2": {"Vzz_1e21_V_per_m2": 2.84, "asymmetry": 0.16, "isotope": "2H", "quadrupole_coupling_size_MHz": 0.196, "highest_NQR_line_MHz": 0.155}, "H3": {"Vzz_1e21_V_per_m2": 3.54, "asymmetry": 0.12, "isotope": "2H", "quadrupole_coupling_size_MHz": 0.244, "highest_NQR_line_MHz": 0.19}, "As1": {"Vzz_1e21_V_per_m2": -15.2, "asymmetry": 0.22, "Vzz_axis": "towards a neighbouring O", "isotope": "75As", "quadrupole_coupling_size_MHz": 114, "highest_NQR_line_MHz": 57.5}, "As2": {"Vzz_1e21_V_per_m2": 2.63, "asymmetry": 0.65, "Vzz_axis": "at 84° to its shortest bond (to O)", "isotope": "75As", "quadrupole_coupling_size_MHz": 19.7, "highest_NQR_line_MHz": 10.5}, "O1": {"Vzz_1e21_V_per_m2": 13.5, "asymmetry": 0.66, "isotope": "17O", "quadrupole_coupling_size_MHz": 8.33, "highest_NQR_line_MHz": 2.33}, "O2": {"Vzz_1e21_V_per_m2": 14.9, "asymmetry": 0.63, "isotope": "17O", "quadrupole_coupling_size_MHz": 9.2, "highest_NQR_line_MHz": 2.59}, "O3": {"Vzz_1e21_V_per_m2": -14.0, "asymmetry": 0.84, "isotope": "17O", "quadrupole_coupling_size_MHz": 8.65, "highest_NQR_line_MHz": 2.35}, "O4": {"Vzz_1e21_V_per_m2": -13.8, "asymmetry": 0.89, "isotope": "17O", "quadrupole_coupling_size_MHz": 8.57, "highest_NQR_line_MHz": 2.31}, "O5": {"Vzz_1e21_V_per_m2": 15.2, "asymmetry": 0.61, "isotope": "17O", "quadrupole_coupling_size_MHz": 9.41, "highest_NQR_line_MHz": 2.65}}}, "structure": {"cell": {"a": 4.666, "b": 5.645, "c": 7.128, "alpha": 100.49, "beta": 98.02, "gamma": 100.67}, "sites": [["H", "1a", 0, 0, 0], ["H", "2i", 0.2205, 0.6654, 0.8937], ["H", "2i", 0.439, 0.301, 0.3294], ["As", "1f", 0.5, 0, 0.5], ["As", "2i", 0.1079, 0.2591, 0.7727], ["O", "2i", 0.0004, 0.794, 0.021], ["O", "2i", 0.1817, 0.7349, 0.3979], ["O", "2i", 0.3228, 0.5515, 0.8169], ["O", "2i", 0.3097, 0.1987, 0.3945], ["O", "2i", 0.334, 0.0633, 0.7229]], "relaxed_in": "r²SCAN+rVV10", "starting_structure": "a measured one from the Crystallography Open Database"}, "ground_state": {"method": "r²SCAN+rVV10", "program": "dft", "energy_above_hull_meV_per_atom": 0, "magnetic_order": "none"}, "notes_on_the_results": {"notes": ["By Löwdin's projections, As1's p orbital along the axis of Vzz holds 0.66 electrons, and the two across it 0.64 each on average; As2's p orbital along the axis of Vzz holds 0.64 electrons, and the two across it 0.64 each on average. These counts move charge from anions to cations, so they compare only between sites with like neighbours, and to about 0.03 electron. In our tests an imbalance of under 0.2 electron followed the gradient poorly.", "Where the asymmetry is near 1, Vzz's sign and axis say little."]}, "run_times": {"this_property": ["r²SCAN+rVV10 single point with electric field gradients (18 atoms, 240 k-points): 10 s on 16 vCPUs (AMD EPYC).", "r²SCAN+rVV10 single point (18 atoms, 240 k-points): 15 s on 16 vCPUs (AMD EPYC).", "Together these used 6.7 vCPU-minutes."]}}